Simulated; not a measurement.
{"formula": "Rb3NaF4", "space_group": "I4/mmm", "property": "relaxed structure and formation energy", "method": {"name": "r²SCAN", "program": "dft", "known_error": "On oxides and halides in our tests, it missed measured formation enthalpies by 0.07 eV per atom and volumes by 1% on average. Its competing phases and elements may have used any of our builds. Put on one zero, their energies agreed within 0.13 meV per atom in nine of ten, but about one magnetic run in fifty ended in another state."}, "notes": ["A learned potential took the relaxation's first steps, and DFT finished it. No distortion of lower symmetry was looked for, except any that an order of spins or orbitals brings, so the crystal may be unstable against one.", "The hull is built from a list of measured and predicted phases of these elements, in the same method. Most of those were relaxed by a learned potential and then loosely by DFT, which in a few left the potential's cell as it was.", "A label such as Rb1 counts that element's sites, in the structure's order.", "The formation energy is relative to bcc Rb, bcc Na and F₂ molecules.", "Our list of phases has no other structure of this formula, so none was compared.", "The gap of a halide in r²SCAN is typically 25 to 35% too narrow, by our tests."], "structure": {"cell": {"a": 5.451, "c": 10.881}, "sites": [["Rb", "2a", 0, 0, 0], ["Rb", "4d", 0, 0.5, 0.25], ["Na", "2b", 0, 0, 0.5], ["F", "4c", 0, 0.5, 0], ["F", "4e", 0, 0, 0.2912]], "relaxed_in": "r²SCAN", "before_relaxation": {"source": "a calculated one from the Alexandria database", "space_group": "I4/mmm", "cell": {"a": 5.56, "c": 10.977}, "sites": [["Rb", "2a", 0, 0, 0], ["Rb", "4d", 0, 0.5, 0.25], ["Na", "2b", 0, 0, 0.5], ["F", "4c", 0, 0.5, 0], ["F", "4e", 0, 0, 0.2886]]}}, "values": {"formation_energy_eV_per_atom": -2.824, "energy_above_hull_meV_per_atom": 67, "cohesive_energy_eV_per_atom": 3.68, "band_gap_eV": 6.18, "gap_is_direct": false, "least_direct_gap_eV": 6.2, "density_g_per_cm3": 3.65, "volume_Å3_per_atom": 20.21, "magnetic_order": "none", "dimensions_of_bonding": 3, "is_polar": false, "nearest_neighbours_Å": {"Na–F": 2.27, "Rb–F": 2.72}, "neighbours": {"Rb1": "6 F (4 at 2.73 and 2 at 3.17 Å) [RbF₆ octahedron, uneven bonds]", "Rb2": "6 F (2 at 2.72 and 4 at 2.76 Å) [RbF₆ octahedron, angles 81 to 99°]", "Na": "6 F (2 at 2.27 and 4 at 2.73 Å, the nearest two 180° apart) [NaF₆ octahedron, uneven bonds]", "F1": "4 Rb (2 at 2.72 and 2 at 2.73 Å) and 2 Na at 2.73 Å", "F2": "1 Na at 2.27 Å and 5 Rb (4 at 2.76 and 1 at 3.17 Å)"}, "shortest_distances_of_other_pairs_Å": {"Rb–Rb": 3.85, "Rb–Na": 3.85}, "lowest_mixture_of_other_formulas": [{"formula": "RbF", "space_group": "Fm-3m", "share_of_atoms": 0.75, "formation_energy_eV_per_atom": -2.87, "structure_is_from": "the Materials Project"}, {"formula": "NaF", "space_group": "Fm-3m", "share_of_atoms": 0.25, "formation_energy_eV_per_atom": -2.951, "structure_is_from": "the Materials Project"}], "energy_above_that_mixture_meV_per_atom": 67}, "notes_on_the_results": {"notes": ["Through its 6 F, Na shares corners with 4 Na (Na–F–Na 180°). That count leaves out Rb.", "No moments survive from a start with parallel spins.", "The band gap is indirect, from the zone-boundary point k = (0, 0, 1) to Γ. The least direct gap lies at Γ. Here k is in the reciprocal axes of the conventional cell."]}, "run_times": {"relaxation_and_ground_state": ["The learned potential PET-MAD, first guess at the structure, which DFT may not use (8 atoms): 13 s on 4 vCPUs (Intel Xeon).", "r²SCAN single point, 2 runs (8 atoms): 6 s (75 k-points, spin-polarised) and 9 s (245 k-points) on 4 vCPUs (Intel Xeon).", "r²SCAN relaxation (8 atoms, 75 k-points, 4 steps): 7 s on 4 vCPUs (Intel Xeon).", "r²SCAN single point with band energies, 2 runs (8 atoms, 75 k-points): 5 s (bands at 11 k-points) and 14 s (bands at 62 k-points) on 4 vCPUs (Intel Xeon).", "Together these used 3.6 vCPU-minutes."]}}